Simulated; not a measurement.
{"formula": "SrCuScSe2S", "space_group": "Cmcm", "property": "point defect", "of": {"defect": "Li on Sr's site"}, "method": {"name": "HSE06 supercell at one k-point, with the atoms held where r²SCAN left them after a search in PBEsol, and corrected for its size", "program": "VASP 6.6.1, with our DFT code for the band gap and the permittivities, and pydefect 0.10.1 for the correction"}, "notes": ["Charges from +1 to −1 were calculated, in a supercell of 60 atoms whose images lie 9.9 Å apart. There, at one mean-value k-point, away from Γ, VASP relaxed nine defect structures with PBEsol, and then, with r²SCAN, the best at each charge that the defect held. A relaxation stops, often at its first step in the second functional, once it is predicted to gain under 4 meV more in the first or 8 meV in the second, and that gain is counted. One that runs out of steps may have up to 50 meV left. The size correction (after Kumagai and Oba) uses a static permittivity of 14 to 21 by axis.", "Only the nearest neighbours are listed, so longer bonds may be left out.", "A shallow level's depth isn't the hybrid's own, since the model takes its mass and permittivity from the study in r²SCAN.", "The remaining notes are on the crystal's structure and ground state.", "r²SCAN puts Cu's and Ag's filled d levels too high, so such a compound's gap is typically 0.6 to 1.1 eV too narrow, and can close."], "caution": "Some of these results are doubtful; see the notes after them.", "values": {"host_band_gap_eV": 1.62, "stable_charges": [0, -1], "transition_levels": [{"charges": "0/-1", "above_valence_band_eV": 0.02, "below_conduction_band_eV": 1.59, "kind": "shallow acceptor"}]}, "structure": {"cell": {"a": 3.935, "b": 13.292, "c": 9.914}, "sites": [["Sr", "4c", 0, 0.2606, 0.25], ["Cu", "4c", 0, 0.5253, 0.25], ["Sc", "4a", 0, 0, 0], ["Se", "8f", 0, 0.3635, 0.5564], ["S", "4c", 0, 0.9319, 0.25]], "relaxed_in": "r²SCAN", "starting_structure": "a calculated one from the Open Quantum Materials Database"}, "ground_state": {"method": "r²SCAN", "program": "our DFT code", "energy_above_hull_meV_per_atom": 0, "magnetic_order": "none"}, "notes_on_the_results": {"notes": ["VASP then ran HSE06 on two of the defect's structures and on the perfect cell, with the atoms held. Those are the states that were stable in r²SCAN or might become so, and the hybrid hasn't tested any other charge. The valence-band top is the perfect cell's highest level, moved by r²SCAN's step from its k-point to the true top, and the gap of 1.6 eV is HSE06's by our DFT code.", "As the Fermi level rises through the gap, the defect's charge goes from 0 to −1. (0/−1) is shallow: no deeper state of its hole was found, and a hydrogen-like model with a calculated band mass of 0.54 free-electron masses binds it by roughly 0.023 eV. No positive state was found to be stable in the gap.", "Counting from the valence-band top, the study from r²SCAN's energies, in the same gap, has (0/−1) shallow, about 0.023 eV from the valence-band top by a hydrogen-like model.", "At a charge of −1, it has 3 Se at 2.60 to 2.72 Å, 2 S at 3.14 Å and 1 Cu at 3.70 Å, where Sr had 2 S at 3.01 Å, 6 Se at 3.21 to 3.33 Å and 1 Cu at 3.52 Å (of which 3 Se are now 3.83 to 4.18 Å away), and lies 0.9 Å off the site.", "In HSE06 some of the charge is in a band at a charge of 0, so that state is left out.", "These further numbers aren't settled. A state at a charge of 0 isn't counted, since some of the charge is in a band. If it is counted, then by HSE06's own states, at 0 and −1, (0/−1) lies 0.03 eV inside the valence band. The energy of so spread a hole depends on the cell. At its one k-point, the perfect crystal's highest filled level lies 0.23 eV below the valence-band top, and the hole gains up to 0.10 eV by exchange with itself."], "on_the_method": {"known_error": "Only two deep acceptors' levels were checked, which were 0.06 and 0.13 eV deeper than measured."}}, "run_times": {"this_property": ["Our DFT code, r²SCAN single point (12 atoms, 48 k-points): 14 s on 4 vCPUs (Intel Xeon).", "Our DFT code, HSE06 single point with band energies (12 atoms, 81 k-points, bands at 1 k-point): 94 s on 16 vCPUs (AMD EPYC).", "Our DFT code, r²SCAN single point with band energies (12 atoms, 96 k-points, bands at 4 k-points): 33 s on 4 vCPUs (Intel Xeon).", "Our DFT code, r²SCAN DFPT Γ-point phonons, permittivity and Born charges with their ground state (12 atoms, 96 k-points, further k-points of its own for the field's response): 53 s on 16 vCPUs (AMD EPYC).", "pydefect, finite-size charge corrections, 8 runs: 2 to 3 s each on 4 vCPUs (AMD EPYC), summing to 17 s.", "Its runs, timed or not, include those on the perfect crystal, and the semilocal search for the defect's structures."]}}